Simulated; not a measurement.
{"formula": "NiMnO2F2", "space_group": "P2/c", "property": "altermagnetism and spin splitting", "method": {"name": "r²SCAN+U (U = 2.4 eV on Ni and 1.7 eV on Mn)", "program": "dft", "known_error": "Its classing of a given order agreed with a second analysis for all 137 antiferromagnets in our tests, so it is as sure as the calculated order and structure."}, "notes": ["These values belong to the calculated collinear order, which may well not be the real one, and another order would have others.", "In the calculated order, spins are opposed in all of the Mn–Mn pairs at 2.78 Å and in none of the Ni–Ni pairs at 3.07 Å. The real crystal's pattern can be another.", "The remaining notes are on the crystal's structure and ground state.", "In our tests on oxides, the gap in r²SCAN with a U missed measured ones by 0.5 eV on average, and was about as often too wide as too narrow.", "r²SCAN+U can choose the wrong magnetic order, or give one to a crystal that really has none."], "values": {"is_altermagnet": false, "largest_spin_moment_within_a_sphere_μB": 2.51}, "structure": {"cell": {"a": 4.48, "b": 5.483, "c": 4.939, "beta": 89.86}, "sites": [["Ni", "2e", 0, 0.1668, 0.25], ["Mn", "2f", 0.5, 0.6163, 0.25], ["O", "4g", 0.2779, 0.3928, 0.4291], ["F", "4g", 0.2432, 0.1228, 0.9018]], "relaxed_in": "r²SCAN+U (U = 2.4 eV on Ni and 1.7 eV on Mn)", "starting_structure": "a calculated one, made by putting other elements into a structure from the Materials Project or the Crystallography Open Database and relaxing it with the learned potential PET-OMat"}, "ground_state": {"method": "r²SCAN+U", "program": "dft", "energy_above_hull_meV_per_atom": 42, "magnetic_order": "antiferromagnetic"}, "notes_on_the_results": {"notes": ["It isn't an altermagnet, since a translation takes one spin's atoms to the other's, which makes the two spins' bands the same at every k-point. None of the orders that were searched is one."]}}